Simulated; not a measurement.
{"formula": "CoSn3Te", "space_group": "P2_1", "property": "magnetic ground state among collinear orders", "method": {"name": "r²SCAN+rVV10", "program": "dft", "known_error": "On metals of V to Ni other than oxides and halides in our tests, it told rightly whether a magnet has a net moment or is an antiferromagnet in 82 of 96, made strong magnets' net moments 14% too large on average, and gave moments to 13 of 22 that have no magnetic order. Its competing phases and elements may have used any of our builds. Put on one zero, their energies agreed within 0.13 meV per atom in nine of ten, but about one magnetic run in fifty ended in another state."}, "notes": ["The moments are spins alone, and a site's is that within a sphere whose radius is about 0.4 of its atom's shortest bond.", "The values with spin–orbit coupling rest on a further run, with no atom moved and the spins started along c. All the others leave it out.", "The polarisation is averaged over about 0.1 eV.", "r²SCAN puts the magnetic metals Cr, Fe and Co too low in energy beside many of their compounds, so this crystal's energy above the hull may be too high."], "caution": "Some of these results are doubtful; see the notes after them.", "values": {"magnetic_order": "ferromagnetic", "kind_of_order_is_decided_in_this_method": false, "net_moment_μB_per_formula_unit": 0.09, "magnetisation_T": 0.009, "site_moments_μB": {"Co": 0.08}, "spin_polarisation_at_fermi_level_percent": 11, "with_spin_orbit": {"net_spin_moment_μB_per_formula_unit": 0.11}, "without_it_on_the_same_k_points": {"net_spin_moment_μB_per_formula_unit": 0.14}, "list_of_orders": [{"order": "parallel spins", "energy_meV_per_magnetic_atom": 0}, {"order": "no moments", "energy_meV_per_magnetic_atom": 3.1}]}, "structure": {"cell": {"a": 6.209, "b": 5.768, "c": 7.068, "beta": 106}, "sites": [["Co", "2a", 0.0122, 0, 0.2547], ["Sn", "2a", 0.1618, 0.6897, 0.5038], ["Sn", "2a", 0.1762, 0.7849, 0.0153], ["Sn", "2a", 0.3295, 0.2745, 0.8969], ["Te", "2a", 0.3382, 0.2796, 0.3246]], "relaxed_in": "r²SCAN+rVV10", "starting_structure": "a calculated one from the Alexandria database"}, "ground_state": {"method": "r²SCAN+rVV10", "program": "dft", "energy_above_hull_meV_per_atom": 94}, "notes_on_the_results": {"notes": ["By their coarse meshes of k-points, the list's energies can be several meV off.", "The magnetic order is undecided, since the lowest states are too close to rank with confidence. The values are for one of them. DFT often gives a metal weak moments that the real one lacks, so this one's may not be real.", "This is the lowest state found from 13 collinear starts. The list's distances and energies, per Co, are from rougher runs with fewer k-points, on the structure relaxed from parallel spins. With the full k-points, and relaxed only where that promised a gain, the best other state lies 0.1 meV per Co higher."]}}